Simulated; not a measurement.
{"formula": "Cs2CaTa2O7", "space_group": "I4/mmm", "property": "refractive index and optical absorption", "method": {"name": "r²SCAN by independent particles, moved to HSE06's gap, without excitons, local fields, phonons or spin–orbit coupling", "program": "dft", "known_error": "In our tests on 54 crystals with direct gaps over 1.2 eV, it missed the refractive index measured below the gap by 3% on average, while Abbe numbers were about a quarter too high, and absorption near the edge was often only half the measured."}, "notes": ["The onsets share the error of HSE06's gap. In our tests on 25 oxides of early transition metals to which it gave 2 to 4 eV, HSE06 missed the measured gap, mostly an edge of absorption, by 0.4 eV on average, and was usually too wide.", "The remaining notes are on the crystal's structure and ground state.", "The gap in r²SCAN is typically 20 to 30% too narrow, by our tests."], "caution": "Some of these results are doubtful; see the notes after them.", "values": {"refractive_index_at_long_wavelengths": 1.97, "electronic_permittivity": 3.88, "refractive_index_at_589_nm": 2.01, "refractive_index_at_589_nm_by_polarisation": {"across c": 2.0, "along c": 2.04}, "birefringence_at_long_wavelengths": 0.047, "birefringence_at_589_nm": 0.047, "abbe_number": 33, "onset_of_direct_absorption_at_1_per_μm_eV": 4.74, "onset_above_band_gap_eV": 1.18, "onset_of_direct_absorption_at_10_per_μm_eV": 5.36, "direct_absorption_at_589_nm_per_μm": 0, "efficiency_of_an_ideal_solar_cell_0.5_μm_thick_by_direct_absorption_percent": 0.0}, "structure": {"cell": {"a": 3.993, "c": 24.133}, "sites": [["Cs", "4e", 0, 0, 0.1909], ["Ca", "2a", 0, 0, 0], ["Ta", "4e", 0, 0, 0.4154], ["O", "2b", 0, 0, 0.5], ["O", "4e", 0, 0, 0.3383], ["O", "8g", 0, 0.5, 0.0758]], "relaxed_in": "r²SCAN", "starting_structure": "a calculated one from the Alexandria database"}, "ground_state": {"method": "r²SCAN", "program": "dft", "energy_above_hull_meV_per_atom": 28, "magnetic_order": "none"}, "notes_on_the_results": {"notes": ["Every transition is moved up by 1.02 eV, which makes the least direct gap 4.24 eV, as in HSE06. The band gap in HSE06 is 3.56 eV, and without phonons nothing is absorbed between the two.", "The transition across r²SCAN's least direct gap, at Γ, is forbidden or nearly so: its Kane energy 2|p|²/m is under 0.01 eV. The first transition at that point whose mean Kane energy is 1 eV or more lies 0.52 eV higher.", "Direct absorption that is under 1 per μm, but can still matter in a thick piece, begins at the least direct gap of 4.24 eV.", "Some polarisation reaches 1 per μm at 4.73 eV, and at 5.71 eV all of them do, a spread of 0.98 eV. By axis, it is first reached at 4.73 eV across c and 5.71 eV along c.", "Up to 11 eV, the mean ε₂, smoothed by 0.1 eV, has a peak of 5.5 at 7.7 eV.", "Spin–orbit coupling, which is left out, narrows the least direct gap by 0.09 eV, and may move the onsets by as much."]}, "run_times": {"this_property": ["HSE06 single point with band energies (12 atoms, 49 k-points, bands at 4 k-points): 13 s on 16 vCPUs (Intel Xeon).", "r²SCAN single point with independent-particle optics (12 atoms, 100 k-points, 50-point k-mesh for the optics, 103 bands, k·p interpolation between the k-points): 54 s on 4 vCPUs (Intel Xeon).", "r²SCAN single point with independent-particle optics (12 atoms, 100 k-points, 1 k-point for the optics, 36 empty bands): 14 s on 4 vCPUs (Intel Xeon).", "Together these used 8.0 vCPU-minutes."]}}